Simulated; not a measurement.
{"formula": "Ca2HfSnN4", "space_group": "P2/m", "property": "lattice thermal conductivity", "of": {"temperature_K": 600}, "method": {"name": "the phonons' Boltzmann equation with three-phonon, four-phonon and isotope scattering, and wave-like tunnelling between branches, on forces from r²SCAN", "program": "The DFT code, phono3py 4.13 and FourPhonon 1.3, with our own scripts for the force constants", "known_error": "In our test of r²SCAN near 300 K on 7 crystals with such strongly damped phonons, it was typically a factor of 1.4 from the measured value, and mostly too low."}, "notes": ["The crystal is taken as perfectly ordered, and any mixing of its elements on one kind of site, as in a solid solution, would usually lower the conductivity, and greatly if their masses differ widely.", "The conductivity is a mean over directions, for the perfect lattice as it is at 0 K, whether or not that survives to this temperature.", "The force constants were fitted to the forces in 178 randomly displaced supercells, with Born charges found by perturbation theory with r²SCAN.", "The strongest bonds set the cubic forces' share, which says little of a loosely held atom.", "The carriers' medians are weighted by the heat that each mode carries, and that of the free path needn't be the product of the other two. These medians follow whichever modes still carry the heat, so more scattering can raise them.", "Branches are counted from the lowest at each wavevector.", "The phonons' mesh has 1,377 wavevectors, and a listed mode's share of the heat is that of all its equivalent wavevectors together. The modes nearest Γ also stand for the longer waves that the mesh misses, so their shares, and those of the lowest frequencies, depend on the mesh.", "Tunnelling between branches is in the conductivity, and is left out of the shares of the heat and of the medians.", "Wavevectors q are in the reciprocal axes of the conventional cell.", "The values leave out spin–orbit coupling.", "The remaining notes are on the crystal's structure and ground state.", "The gap in r²SCAN is typically 20 to 30% too narrow, by our tests."], "caution": "Some of these results are doubtful; see the notes after them.", "structure": {"cell": {"a": 5.728, "b": 3.281, "c": 5.915, "beta": 109.63}, "sites": [["Ca", "1a", 0, 0, 0], ["Ca", "1e", 0.5, 0.5, 0], ["Hf", "1f", 0, 0.5, 0.5], ["Sn", "1g", 0.5, 0, 0.5], ["N", "2m", 0.2302, 0, 0.719], ["N", "2n", 0.2607, 0.5, 0.2854]], "relaxed_in": "r²SCAN", "starting_structure": "a calculated one from the Alexandria database"}, "values": {"conductivity_W_per_m_K": 4.1, "conductivity_by_axis_W_per_m_K": {"a": 3.9, "b": 5.4, "c": 3.1}, "principal_conductivities_W_per_m_K": [3.0, 3.9, 5.4], "isotopically_pure_conductivity_W_per_m_K": 4.1, "conductivity_in_100_nm_grains_W_per_m_K": 3.2, "conductivity_by_axis_within_one_100_nm_grain_W_per_m_K": {"a": 3.0, "b": 4.5, "c": 2.1}, "frequency_below_which_heat_is_carried_in_100_nm_grains_cm-1": {"50%": 130, "90%": 306}, "percent_of_heat_by_the_lowest_three_branches_in_100_nm_grains": 45, "lattice_thermal_diffusivity_mm2_per_s": 1.4, "isochoric_heat_capacity_MJ_per_m3_K": 2.98, "heat_carriers": {"median_free_path_nm": 7.3, "median_speed_km_per_s": 3.4, "median_lifetime_ps": 2.4, "percent_of_heat_capacity_that_carries_half_the_heat": 1.2}, "frequency_below_which_heat_is_carried_cm-1": {"50%": 89, "90%": 291}, "percent_of_heat_by_frequency_cm-1": {"0 to 50": 31, "50 to 100": 23, "100 to 150": 11, "150 to 200": 10, "200 to 250": 10, "250 to 300": 6, "300 to 350": 4, "over 350": 5}, "percent_of_heat_by_branch": {"1": 9, "2": 28, "3": 21, "4": 4, "5": 6, "6": 4, "7 to 24": 29}, "modes_that_carry_the_most_heat": [{"branch": 3, "at": "q = (0, 0, 1/9)", "equivalent_wavevectors": 2, "frequency_cm-1": 46, "speed_km_per_s": 6.8, "lifetime_ps": 38, "percent_of_heat": 5.2}, {"branch": 2, "at": "q = (1/9, 0, −1/9)", "equivalent_wavevectors": 2, "frequency_cm-1": 33, "speed_km_per_s": 4.1, "lifetime_ps": 70, "percent_of_heat": 3.5}, {"branch": 2, "at": "q = (0, 1/17, 0)", "equivalent_wavevectors": 2, "frequency_cm-1": 24, "speed_km_per_s": 3.9, "lifetime_ps": 67, "percent_of_heat": 2.8}, {"branch": 3, "at": "q = (1/9, 0, 0)", "equivalent_wavevectors": 2, "frequency_cm-1": 46, "speed_km_per_s": 6.5, "lifetime_ps": 21, "percent_of_heat": 2.8}, {"branch": 2, "at": "q = (0, 1/17, 1/9)", "equivalent_wavevectors": 4, "frequency_cm-1": 39, "speed_km_per_s": 4.1, "lifetime_ps": 33, "percent_of_heat": 2.7}, {"branch": 2, "at": "q = (1/9, 1/17, 0)", "equivalent_wavevectors": 4, "frequency_cm-1": 38, "speed_km_per_s": 4.0, "lifetime_ps": 32, "percent_of_heat": 2.5}, {"branch": 3, "at": "q = (1/9, 1/17, −1/9)", "equivalent_wavevectors": 4, "frequency_cm-1": 65, "speed_km_per_s": 6.3, "lifetime_ps": 8.5, "percent_of_heat": 1.7}, {"branch": 3, "at": "q = (0, 1/17, 0)", "equivalent_wavevectors": 2, "frequency_cm-1": 44, "speed_km_per_s": 7.1, "lifetime_ps": 12, "percent_of_heat": 1.7}], "heat_capacity_weighted_anharmonic_linewidth_percent_of_frequency": 5.6, "cubic_forces_at_classical_thermal_displacements_percent_of_harmonic": 18, "four_phonon_percent_of_heat_carrying_phonons_scattering": 15, "tunnelling_percent_of_conductivity": 12}, "ground_state": {"method": "r²SCAN", "program": "dft", "energy_above_hull_meV_per_atom": 46, "magnetic_order": "none"}, "notes_on_the_results": {"notes": ["The direction of the lowest principal value lies 1° from the normal to a and b.", "The conductivity would be 17% higher without four-phonon scattering, and unchanged in the relaxation-time approximation.", "Our own correction for the longest sound waves, which phono3py's mesh samples poorly, gives 12% of the conductivity.", "The grains' walls are taken to scatter every phonon. The conductivity in grains includes 0.48 W/(m K) of tunnelling, which was calculated again with the walls' scattering added to the modes' widths. The values by axis within one grain include tunnelling.", "Tunnelling isn't calculated again for the mean values without four-phonon scattering and with one isotope of each element, but is held at 0.48 W/(m K).", "By the fitted force constants, the lowest optical mode at Γ is 85 cm⁻¹, moving the atoms mostly along b, with 57% of its kinetic energy on Hf, 24% on Sn and 10% on Ca; and the lowest mode of the waves that double the cell, at q = (1/2, 0, 0), is 61 cm⁻¹, moving the atoms mostly along b, with 97% of its kinetic energy on Hf. A mode can be low because its atoms are heavy, so these shares needn't show which atom is held most loosely.", "At 600 K its phonons are strongly damped. Heat then also shifts their frequencies, which is left out, and can change the value by a third or more.", "A separate calculation of its harmonic spectrum, by frozen waves, found no imaginary mode at its own wavevectors."]}, "run_times": {"this_property": ["Drawing of randomly displaced supercells: 1 s on 4 vCPUs (AMD EPYC).", "r²SCAN single point, 158 runs: from 11 s (24 atoms, 15 k-points) to 45 s (32 atoms, 18 k-points) on 4 vCPUs, summing to 58 min.", "r²SCAN single point, 24 runs: from 6 s (40 atoms, 15 k-points) to 21 s (40 atoms, 36 k-points) on 16 vCPUs (AMD EPYC), summing to 4.6 min.", "r²SCAN DFPT permittivity and Born charges with their ground state (8 atoms, 140 k-points, 576-point k-mesh for the density and further k-points of its own for the field's response): 46 s on 16 vCPUs (AMD EPYC).", "phono3py and FourPhonon, phonon Boltzmann transport with three-phonon scattering and randomly sampled four-phonon processes, after a fit of force constants to given forces (8 atoms, 1,377 three-phonon q-points): 6.3 min on 16 vCPUs (AMD EPYC).", "Together these used 7.0 vCPU-hours."]}}